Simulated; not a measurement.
{"formula": "Ti9Se2", "space_group": "Pbam", "property": "magnetic moments under pressure", "method": {"name": "r²SCAN, from cells of slightly less and more volume with the shape and atoms relaxed, at 0 K", "program": "dft", "known_error": "In our tests of r²SCAN on three strongly magnetic metals, the net moment's fall with pressure was within 12% of the measured one in two of them, but three times too small in YFe₂, and in 29 crystals whose d ln m/d ln V was 1 or more, another meta-GGA found no magnetic order in half, and typically differed by a factor of two in the rest."}, "notes": ["The remaining notes are on the crystal's structure and ground state.", "r²SCAN can give a metal moments that are too large, or that the real one lacks, and can choose the wrong order."], "caution": "The crystal's structure or ground state is in some doubt; see the notes after the results.", "values": {"log_moment_slope_with_log_volume": 5.28, "hydrostatic_bulk_modulus_GPa": 116}, "structure": {"cell": {"a": 6.857, "b": 15.548, "c": 3.439}, "sites": [["Ti", "2a", 0, 0, 0], ["Ti", "4g", 0.1092, 0.4203, 0], ["Ti", "4g", 0.2194, 0.2095, 0], ["Ti", "4h", 0.0992, 0.8598, 0.5], ["Ti", "4h", 0.2165, 0.5555, 0.5], ["Se", "4h", 0.0158, 0.302, 0.5]], "relaxed_in": "r²SCAN", "starting_structure": "a calculated one from the Materials Project"}, "ground_state": {"method": "r²SCAN", "program": "dft", "energy_above_hull_meV_per_atom": 8, "magnetic_order": "antiferromagnetic"}, "notes_on_the_results": {"notes": ["With 2% less and more volume (steps of 0.02 in ln V), and the shape and atoms relaxed, in the same magnetic order, the pressure changes by +2.43 and −2.22 GPa, which is a bulk modulus of 116 GPa. Each 1% of volume changes a by 0.44%, b by 0.32% and c by 0.24%.", "The integral of the spin density's size, which is 0.45 μB per atom, changes by −10.45% when squeezed and by +10.67% when stretched, so d ln m/d ln V is 5.28.", "The remaining notes are on the crystal's structure and ground state.", "Against the structure on which the magnetic orders were first compared, the lowest one's relaxation strains the crystal by up to 1.1% and shifts atoms by up to 0.05 Å."]}, "run_times": {"this_property": ["r²SCAN relaxation in a fixed cell, 7 runs (44 atoms, 147 k-points, spin-polarised): from 13 min (2 steps) to 84 min (4 steps) on 16 vCPUs, summing to 4.0 h."]}}